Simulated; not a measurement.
{"formula": "TlAgMgCl6", "space_group": "P-31c", "property": "orbital make-up of the electronic states", "method": {"name": "r²SCAN+rVV10, with Löwdin's projections of the states", "program": "our DFT code", "known_error": "In our tests on 61 crystals, our DFT code and VASP agreed within 0.05 eV on a centre and 1 point on a share nine times in ten, but another choice of orbitals often changes a share by 10 to 60% of itself, and typically moves a centre by 0.1 eV, or by 0.3 for an early metal's d and 0.7 for a metal's p."}, "notes": ["Our DFT code projects the states on free atoms' orbitals, made orthogonal by Löwdin's method, and our own script averages over energy, so counts and shares are approximate.", "A shell's centre is the mean energy of the middle 80% of its filled states, over all its element's atoms, and its marks are the means around their 10% and 90% points. Its count includes its share of the bonds, so a formally empty shell has one too.", "Energies are from the valence-band top, and states are counted down to −12 eV, or −17 for Tl 6s, Tl 6p and Cl 3p. A shell may have gaps between its marks, so its centre is a mean and needn't be a level. Weight in a distant band can pull a mark far out, and the centre too.", "The shares of the highest filled and the lowest empty state are means over any states that are degenerate with them. Those within 0.3 eV can differ, since a flatter band nearby can outweigh that state.", "The rest of the states lies in shells that aren't named, such as most elements' outer s, or in no orbital, as between the atoms. Most metals' empty p shells aren't projected on, so their neighbours' counts and shares take in part of that weight.", "These states are calculated without spin–orbit coupling, which would split Tl 6p.", "The remaining notes are on the crystal's structure and ground state.", "r²SCAN+rVV10 puts Cu's and Ag's filled d levels too high, so such a compound's gap is typically 1 to 2 eV too narrow, and can close."], "values": {"filled_shells": {"Tl 6s": {"electrons_per_atom": 1.1, "centre_eV": -6.67, "lower_mark_eV": -13.3, "upper_mark_eV": -5.0}, "Tl 6p": {"electrons_per_atom": 1.3, "centre_eV": null, "lower_mark_eV": null, "upper_mark_eV": -2.4}, "Ag 4d": {"electrons_per_atom": 9.9, "centre_eV": -1.51, "lower_mark_eV": -3.1, "upper_mark_eV": -0.3}, "Cl 3p": {"electrons_per_atom": 5.5, "centre_eV": -2.43, "lower_mark_eV": -4.2, "upper_mark_eV": -1.0}}, "shares_within_0.3_eV_of_the_valence_band_top_percent": {"Ag 4d": 52, "Cl 3p": 45, "the rest": 2}, "shares_within_0.3_eV_of_the_conduction_band_bottom_percent": {"Tl 6s": 40, "Cl 3p": 40, "the rest": 19}, "shares_of_the_highest_filled_state_percent": {"Ag 4d": 50, "Cl 3p": 48, "the rest": 2}, "shares_of_the_lowest_empty_state_percent": {"Tl 6s": 39, "Cl 3p": 33, "the rest": 28}}, "structure": {"cell": {"a": 6.471, "c": 11.883}, "sites": [["Tl", "2c", "1/3", "2/3", 0.25], ["Ag", "2b", 0, 0, 0], ["Mg", "2d", "2/3", "1/3", 0.25], ["Cl", "12i", 0.0126, 0.3564, 0.6284]], "relaxed_in": "r²SCAN+rVV10", "starting_structure": "a calculated one from the Alexandria database"}, "ground_state": {"method": "r²SCAN+rVV10", "program": "our DFT code", "energy_above_hull_meV_per_atom": 5, "magnetic_order": "none"}, "notes_on_the_results": {"notes": ["Part of Tl 6p lies far down, among the s bands, which pull its lower mark down to −14.9 eV, and can pull its centre too, which comes out at −7.89 eV, so neither is given as a value."]}, "run_times": {"this_property": ["Our DFT code, r²SCAN+rVV10 single point with density of states (18 atoms, 75 k-points, 500-point k-mesh for the density of states): 25 s on 16 vCPUs (Intel Xeon)."]}}